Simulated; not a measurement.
{"step": "TiCp(NH)Cl* → Ti(HCl)CpN*", "abbreviations": {"Cp": "cyclopentadienyl, C5H5"}, "face": "TiN(100)", "about": "Part of a network of reactions for the thermal atomic layer deposition of TiN on itself. The slab was cut from the crystal at rev-vdW-DF2's lattice (a = 4.230 Å), and is 6.4 Å thick, with its lowest 50% of atoms held and N and Ti outermost. In rev-vdW-DF2 it had the lowest surface energy of 6 endings with the film's own formula, of 6 low-index faces that aren't polar, each in its smallest cell. In rev-vdW-DF2's tests of this slab with Cl, CO and an adatom, a finer k-mesh than the energies' moved an energy of adsorption by up to 0.03 eV (1.4%), a wider cell (where the site was the same) by 0.010 eV (0.5%), and more held layers by 0.12 eV (6.2%), where the percentages are of those energies' mean size. Its low work function can bring the program's warning of density in the vacuum, but 7.5 Å more vacuum moved the energies of NH₃, NH₂ and Br by under 0.001 eV (0.1% of their binding). Vibrations are taken on a rigid slab, so by the reduced mass the stretch of a bond to one of its N, other than H's, can be a quarter or more too low.", "method": "Plane-wave PAW DFT in our DFT code. rev-vdW-DF2 made the structures and vibrations, from starts that learned potentials proposed, and r²SCAN+rVV10, optB88-vdW and RPBE are single points on those structures. optB88-vdW is close kin to rev-vdW-DF2, so their agreement shows little, and RPBE has no dispersion, so it binds large fragments too weakly. A star marks what is adsorbed. Each fragment is alone in its cell on a clean face, where a film that grows is crowded and rough. Energies are electronic, with no zero-point energy unless they say so. The slab is Ti48N48, with its lowest 48 atoms held, in a cell of 1.07 nm² by 25 Å, with a dipole correction. Its k-mesh is 2×2 shifted for structures and 3×3 for energies, which are extrapolated from a Gaussian smearing of 0.2 eV. Each energy had a search for lower electronic states. rev-vdW-DF2's also tested for a magnet, and the other methods have spin only where it found one. Wavenumbers are with the slab held still, so by the reduced mass the stretch of a bond to one of its atoms is too low, by up to about half where that atom is much the lighter. Reactants and products are each at their lowest found, and apart, from runs that aren't among those timed here. Atoms count as bonded within 1.22 times the sum of their covalent radii plus 0.1 Å, and hollows of different stacking aren't told apart.", "search": "The learned potential PET-MAD began 36 scans and 80 guesses with the bonds half made, and refined the lowest. DFT tried 1 of the lowest paths, and a lower one may exist. Moves between sites and conformers are taken to be faster than the step. One calculator jumped between all these structures, which is the likely cause of any warning on its trajectory's energy.", "known_errors": ["Against 15 barriers of small molecules on Ru, Rh, Ir and NiAl, derived from measurements (three are those of functionals that match molecular beams, one of them RPBE), the mean absolute error was 0.41 eV (46% of the mean size) in rev-vdW-DF2, 0.50 (55%) in r²SCAN+rVV10, 0.35 (39%) in optB88-vdW and 0.16 (18%) in RPBE. On average rev-vdW-DF2 put the 7 from the gas 0.56 eV (77%) too low, the 5 splittings on the surface 0.29 eV (31%) too low and the 3 recombinations 0.28 eV (22%) too high. In rev-vdW-DF2, 29 differences between them of over 0.2 eV (0.87 on average) were 58% off, and 86% had the right sign. So rev-vdW-DF2 missed our pass mark (0.2 eV and 25%, with differences under 50% off and 85% right in sign). RPBE met it. Trends between faces are barely tested. No measured case had a halogen, a precursor or a large ligand, or was on Mo or a silicide.", "In all 26 whole reactions that were checked against tabulated enthalpies (of metal halides, carbonyls and RuO₄), all four methods put the way from the gaseous precursor to the film too far uphill, by a mean 1.6 to 1.9 eV a molecule (47% to 57% of the mean size). Their spread doesn't show this error, and how it's shared among the steps is unknown.", "A random 162 steps were searched again on PET-MAD alone, about three times as hard and from another seed. In rev-vdW-DF2 its top was over 0.1 eV lower (about 14% of a typical barrier) in 24, and that much higher in 11. Only 10 of the lower ones were converged saddles that lead to the products, and those were at most 0.5 eV lower.", "As a test of the program alone, VASP made r²SCAN+rVV10 single points on the same structures for 1099 steps of smaller fragments without spin. Its barriers differed from our DFT code's by a mean 0.004 eV (0.6% of their mean size), and by at most 0.03."], "outcome": "On the lowest proposed path DFT couldn't converge this step's saddle, so the barrier is only an estimate, which may be too high or too low. The top is no stationary point: DFT relaxed it with its reacting coordinates held where PET-MAD's path was highest, and with springs on any other bond within the adsorbate that was about to part. ", "reaction_energy_eV": {"r²SCAN+rVV10": 6.94, "optB88-vdW": 6.48, "RPBE": 5.63, "signs": "agree"}, "in_rev-vdW-DF2": {"apart": {"TiCp(NH)Cl*": "Ti to 1 N and 4 Ti; Cl to 1 Ti; N to 1 Ti", "Ti(HCl)CpN*": "no bond to the slab"}, "at_the_top": {"bonds_to_the_slab_Å": {"Ti1–N(s)": [2.06], "Ti1–Ti(s)": [2.78, 3.12, 3.19, 3.33], "Cl12–Ti(s)": [2.8], "N13–Ti(s)": [1.88]}, "own_bonds_Å": {"Ti1–C2": 2.48, "Ti1–C4": 2.4, "C2–C4": 1.42, "Ti1–C6": 2.36, "C4–C6": 1.42, "Ti1–C8": 2.37, "C6–C8": 1.42, "Ti1–C10": 2.47, "C2–C10": 1.41, "C8–C10": 1.44, "Ti1–Cl12": 2.55, "Ti1–N13": 1.75, "Cl12–H14": 1.29}, "bader_charge_e": -0.21, "bader_charges_e": {"Ti1": 1.64, "C2": -0.13, "C4": -0.14, "C6": -0.12, "C8": -0.2, "C10": -0.17, "Cl12": -0.45, "N13": -1.19}, "work_function_eV": {"clean": 3.17, "with_it": 3.31}, "d_band_centre_of_the_bonded_atoms_when_clean_eV": 0.79, "largest_move_of_a_slab_atom_Å": 0.35, "wavenumbers_cm-1": "347i 226i 37 82 86 95 128 162 184 217 248 272 291 322 381 556 600 605 766 772 775 794 826 828 863 877 979 998 1036 1051 1112 1233 1339 1349 1412 1421 2385 3081 3109 3123 3137 3155", "structure_Å": "Ti1 0.00 0.00 2.15; C2 -1.80 -0.21 3.83; H3 -2.49 0.61 4.05; C4 -0.54 -0.42 4.45; H5 -0.08 0.21 5.21; C6 0.04 -1.59 3.89; H7 1.01 -2.01 4.14; C8 -0.86 -2.08 2.90; H9 -0.74 -3.02 2.35; C10 -2.01 -1.23 2.88; H11 -2.92 -1.38 2.30; Cl12 -0.10 2.51 2.58; N13 1.74 0.13 2.04; H14 0.77 2.61 1.63; Ti(s) 0.18 -2.24 -0.12; Ti(s) -0.70 2.02 -0.12; Ti(s) 1.95 0.28 0.18; Ti(s) -2.37 -0.53 -0.13; N(s) -0.25 -0.10 0.10"}}, "notes": ["In rev-vdW-DF2, r²SCAN+rVV10, optB88-vdW, RPBE the top lies below the reactants or the products, so the barrier is only the rise to the higher of those."], "run_times": ["a search for a fragment's poses with the learned potential PET-MAD (110 atoms): 763 s on 16 vCPUs (AMD EPYC).", "a search for a step's saddles with the learned potential PET-MAD (110 atoms): 2,239 s on 16 vCPUs (Intel Xeon).", "rev-vdW-DF2 search for a saddle and its ends in our DFT code, with the learned potential PET-MAD choosing the steps (110 atoms): 583 s on 16 vCPUs (AMD EPYC).", "rev-vdW-DF2 relaxation of a slab in our DFT code (96 atoms): 72 s on 16 vCPUs (Intel Xeon).", "rev-vdW-DF2 single point on a slab in our DFT code, with a search for lower electronic states, 3 runs (96 to 110 atoms): 53 to 339 s each on 16 vCPUs (AMD EPYC, Intel Xeon).", "r²SCAN+rVV10 single point on a slab in our DFT code, with a search for lower electronic states, 2 runs (96 to 110 atoms): 141 to 285 s each on 16 vCPUs (AMD EPYC, Intel Xeon).", "optB88-vdW single point on a slab in our DFT code, with a search for lower electronic states, 2 runs (96 to 110 atoms): 53 to 76 s each on 16 vCPUs (AMD EPYC).", "RPBE single point on a slab in our DFT code, with a search for lower electronic states, 2 runs (96 to 110 atoms): 44 to 125 s each on 16 vCPUs (AMD EPYC, Intel Xeon).", "rev-vdW-DF2 force constants of an adsorbate by finite differences in our DFT code, 3 runs (110 atoms): 436 to 563 s each on 16 vCPUs (AMD EPYC)."]}